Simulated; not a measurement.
{"series": "On surfaces of HfO₂ that end in a halide, a metal atom takes 4 Br in exchange for the surface's halide", "what_changes": "the face or the site", "about": "These values are gathered from the members' own records, and the series may have further members that aren't given here. A pair of members is compared in the methods that have both. The methods disagree on it if two put it in opposite orders, each by more than any stated margin, and it's otherwise too close to tell if one is within that margin. Signs are counted likewise. A percentage is null where the mean size is within the margin. Agreement between methods doesn't show that they're right.", "quantities": [{"quantity": "the energy to take up the last ligand from its acid, in eV", "methods_and_checks": ["A model of a step in thermal atomic layer etching. Materials and reagents are varied systematically, so this pair needn't be a known or workable etch. Each value is the energy of its equation's right side less the left, so a large positive one is a very unfavourable step. What isn't in square brackets is a gas. Each gas is the one written molecule, though some would condense or form dimers, as those of Al and Ga do strongly. Plane-wave PAW DFT, with no zero-point terms. Learned potentials proposed the structures, r²SCAN+rVV10 converged them, and any other method is a single point on those. RPBE has no dispersion term, so can put a state that dispersion binds, as it does a large adsorbed molecule, far too high. This sort missed our check against the temperatures at which chlorosilanes and TiCl₄ begin to etch fluoride powders, which tests only an order. Over 17 cases, the energy of an atom's whole removal from one flat face in r²SCAN+rVV10 put 28 of 38 like pairs (74%) in the measured order, where the mark was 75% and chance gives 50%. Those cases rest on seven slabs, and no other ligand or sort of surface was tested. With two or more ligands on the atom, one search alone can miss a far lower form. "], "members": [{"member": "amorphous HfO₂ with 6.7 F per nm²", "note": "[Hf with 3 Br] + HBr → [Hf with 4 Br] + HF. It starts from a rebuilt surface, 0.21 eV below the prepared one in r²SCAN+rVV10, in which the Hf atom has 5 F and 1 O as neighbours. An O and an F beside that atom have traded sites. With 4 Br, 1 of the surface's own O has changed site. That state's energy includes this, on which the methods can differ much. By a learned potential, the surface with 4 Br on its Hf atom and 4 F fewer is metastable by about 0.5 eV. The whole face can rebuild to a lower form. Its own record lists a doubt.", "r²SCAN+rVV10": 0.51, "HSE06-D3(BJ)": 0.31, "rev-vdW-DF2": 0.56, "RPBE": 1.1, "ωB97M-V": 0.34}, {"member": "chlorinated monoclinic HfO₂(-111), with 9.2 Cl per nm²", "note": "[Hf with 3 Br] + HBr → [Hf with 4 Br] + HCl. It starts from a rebuilt surface, 0.76 eV below the prepared one in r²SCAN+rVV10, in which the Hf atom has already come out onto the surface, 3.2 Å from its site, and has 5 Cl and 1 O as neighbours. Some O and Cl have also changed sites. Its own record lists a doubt.", "r²SCAN+rVV10": 0.04, "HSE06-D3(BJ)": -0.03, "rev-vdW-DF2": 0.07, "RPBE": 0.11, "ωB97M-V": 0.03}, {"member": "fluorinated monoclinic HfO₂(-111), with 18.3 F per nm²", "note": "[Hf with 3 Br] + HBr → [Hf with 4 Br] + HF. It starts from a rebuilt surface, 1.19 eV below the prepared one in r²SCAN+rVV10, in which the Hf atom has already come out onto the surface, 6.3 Å from its site, and has 6 F as neighbours. An O and an F have also traded sites 8 Å from that atom, which gives 0.2 eV of that gain. By a learned potential, the surface with 4 Br on its Hf atom and 4 F fewer is metastable by about 0.3 eV. The whole face can rebuild to a lower form. Its own record lists a doubt.", "r²SCAN+rVV10": 0.55, "HSE06-D3(BJ)": 0.33, "rev-vdW-DF2": 0.52, "RPBE": 0.67, "ωB97M-V": 0.5}], "agreement": {"margin": 0.03, "all methods but RPBE": {"on_each_member's_sign": {"agree": 2, "disagree": 0, "too_close_to_tell": 1}, "on_each_pair's_order": {"agree": 2, "disagree": 1}}, "all methods": {"on_each_member's_sign": {"agree": 2, "disagree": 0, "too_close_to_tell": 1}, "on_each_pair's_order": {"agree": 2, "disagree": 1}}, "HSE06-D3(BJ) against r²SCAN+rVV10": {"on_each_member's_sign": {"agree": 2, "disagree": 0, "too_close_to_tell": 1}, "on_each_pair's_order": {"agree": 2, "disagree": 0, "too_close_to_tell": 1}, "mean_difference": -0.163, "mean_absolute_difference_as_percent_of_the_mean_size": 44.5, "mean_absolute_difference_in_changes_between_members_as_percent_of_their_mean_size": 29.4}, "rev-vdW-DF2 against r²SCAN+rVV10": {"on_each_member's_sign": {"agree": 3, "disagree": 0}, "on_each_pair's_order": {"agree": 2, "disagree": 1}, "mean_difference": 0.0167, "mean_absolute_difference_as_percent_of_the_mean_size": 10.0, "mean_absolute_difference_in_changes_between_members_as_percent_of_their_mean_size": 15.7}, "ωB97M-V against r²SCAN+rVV10": {"on_each_member's_sign": {"agree": 2, "disagree": 0, "too_close_to_tell": 1}, "on_each_pair's_order": {"agree": 3, "disagree": 0}, "mean_difference": -0.0767, "mean_absolute_difference_as_percent_of_the_mean_size": 20.9, "mean_absolute_difference_in_changes_between_members_as_percent_of_their_mean_size": 31.4}, "RPBE against r²SCAN+rVV10": {"on_each_member's_sign": {"agree": 3, "disagree": 0}, "on_each_pair's_order": {"agree": 2, "disagree": 1}, "mean_difference": 0.26, "mean_absolute_difference_as_percent_of_the_mean_size": 70.9, "mean_absolute_difference_in_changes_between_members_as_percent_of_their_mean_size": 102.0}}}, {"quantity": "the energy for the atom to leave with its ligands, in eV", "methods_and_checks": ["A model of a step in thermal atomic layer etching. Materials and reagents are varied systematically, so this pair needn't be a known or workable etch. Each value is the energy of its equation's right side less the left, so a large positive one is a very unfavourable step. What isn't in square brackets is a gas. Each gas is the one written molecule, though some would condense or form dimers, as those of Al and Ga do strongly. Plane-wave PAW DFT, with no zero-point terms. Learned potentials proposed the structures, r²SCAN+rVV10 converged them, and any other method is a single point on those. RPBE has no dispersion term, so can put a state that dispersion binds, as it does a large adsorbed molecule, far too high. This sort missed our check against the temperatures at which chlorosilanes and TiCl₄ begin to etch fluoride powders, which tests only an order. Over 17 cases, the energy of an atom's whole removal from one flat face in r²SCAN+rVV10 put 28 of 38 like pairs (74%) in the measured order, where the mark was 75% and chance gives 50%. Those cases rest on seven slabs, and no other ligand or sort of surface was tested. With two or more ligands on the atom, one search alone can miss a far lower form. "], "members": [{"member": "amorphous HfO₂ with 6.7 F per nm²", "note": "[Hf with 4 Br] → [vacancy] + HfBr₄. It starts from a rebuilt surface, 0.21 eV below the prepared one in r²SCAN+rVV10, in which the Hf atom has 5 F and 1 O as neighbours. An O and an F beside that atom have traded sites. With 4 Br, 1 of the surface's own O has changed site. That state's energy includes this, on which the methods can differ much. Around the vacancy, 1 of the surface's own O has changed site. That state's energy includes this, on which the methods can differ much. By a learned potential, the surface with 4 Br on its Hf atom and 4 F fewer is metastable by about 0.5 eV. The whole face can rebuild to a lower form. Its own record lists a doubt.", "r²SCAN+rVV10": 4.1, "HSE06-D3(BJ)": 4.31, "rev-vdW-DF2": 3.27, "RPBE": 0.96, "ωB97M-V": 4.48}, {"member": "chlorinated monoclinic HfO₂(-111), with 9.2 Cl per nm²", "note": "[Hf with 4 Br] → [vacancy] + HfBr₄. It starts from a rebuilt surface, 0.76 eV below the prepared one in r²SCAN+rVV10, in which the Hf atom has already come out onto the surface, 3.2 Å from its site, and has 5 Cl and 1 O as neighbours. Some O and Cl have also changed sites. Around the vacancy, 1 of the surface's own O has changed site. That state's energy includes this, on which the methods can differ much. Its own record lists a doubt.", "r²SCAN+rVV10": 2.18, "HSE06-D3(BJ)": 2.6, "rev-vdW-DF2": 1.75, "ωB97M-V": 2.47}, {"member": "fluorinated monoclinic HfO₂(-111), with 18.3 F per nm²", "note": "[Hf with 4 Br] → [vacancy] + HfBr₄. It starts from a rebuilt surface, 1.19 eV below the prepared one in r²SCAN+rVV10, in which the Hf atom has already come out onto the surface, 6.3 Å from its site, and has 6 F as neighbours. An O and an F have also traded sites 8 Å from that atom, which gives 0.2 eV of that gain. By a learned potential, the surface with 4 Br on its Hf atom and 4 F fewer is metastable by about 0.3 eV. The whole face can rebuild to a lower form. Its own record lists a doubt.", "r²SCAN+rVV10": 2.21, "HSE06-D3(BJ)": 2.32, "rev-vdW-DF2": 1.69, "RPBE": 0.16, "ωB97M-V": 2.42}]}, {"quantity": "the energy of the whole removal from this site, in eV", "methods_and_checks": ["A model of a step in thermal atomic layer etching. Materials and reagents are varied systematically, so this pair needn't be a known or workable etch. Each value is the energy of its equation's right side less the left, so a large positive one is a very unfavourable step. What isn't in square brackets is a gas. Each gas is the one written molecule, though some would condense or form dimers, as those of Al and Ga do strongly. Plane-wave PAW DFT, with no zero-point terms. Learned potentials proposed the structures, r²SCAN+rVV10 converged them, and any other method is a single point on those. RPBE has no dispersion term, so can put a state that dispersion binds, as it does a large adsorbed molecule, far too high. This sort missed our check against the temperatures at which chlorosilanes and TiCl₄ begin to etch fluoride powders, which tests only an order. Over 17 cases, the energy of an atom's whole removal from one flat face in r²SCAN+rVV10 put 28 of 38 like pairs (74%) in the measured order, where the mark was 75% and chance gives 50%. Those cases rest on seven slabs, and no other ligand or sort of surface was tested. With two or more ligands on the atom, one search alone can miss a far lower form. "], "members": [{"member": "amorphous HfO₂ with 6.7 F per nm²", "note": "[surface] + 4 HBr → [vacancy] + HfBr₄ + 4 HF. It starts from a rebuilt surface, 0.21 eV below the prepared one in r²SCAN+rVV10, in which the Hf atom has 5 F and 1 O as neighbours. An O and an F beside that atom have traded sites. Around the vacancy, 1 of the surface's own O has changed site. That state's energy includes this, on which the methods can differ much. The whole face can rebuild to a lower form. Its own record lists a doubt.", "r²SCAN+rVV10": 5.28, "HSE06-D3(BJ)": 4.68, "rev-vdW-DF2": 4.51, "RPBE": 2.9, "ωB97M-V": 5.43}, {"member": "chlorinated monoclinic HfO₂(-111), with 9.2 Cl per nm²", "note": "[surface] + 4 HBr → [vacancy] + HfBr₄ + 4 HCl. It starts from a rebuilt surface, 0.76 eV below the prepared one in r²SCAN+rVV10, in which the Hf atom has already come out onto the surface, 3.2 Å from its site, and has 5 Cl and 1 O as neighbours. Some O and Cl have also changed sites. Around the vacancy, 1 of the surface's own O has changed site. That state's energy includes this, on which the methods can differ much. Its own record lists a doubt.", "r²SCAN+rVV10": 2.27, "HSE06-D3(BJ)": 2.44, "rev-vdW-DF2": 1.88, "RPBE": 0.05, "ωB97M-V": 2.53}, {"member": "fluorinated monoclinic HfO₂(-111), with 18.3 F per nm²", "note": "[surface] + 4 HBr → [vacancy] + HfBr₄ + 4 HF. It starts from a rebuilt surface, 1.19 eV below the prepared one in r²SCAN+rVV10, in which the Hf atom has already come out onto the surface, 6.3 Å from its site, and has 6 F as neighbours. An O and an F have also traded sites 8 Å from that atom, which gives 0.2 eV of that gain. The whole face can rebuild to a lower form. Its own record lists a doubt.", "r²SCAN+rVV10": 3.53, "HSE06-D3(BJ)": 3.0, "rev-vdW-DF2": 3.06, "RPBE": 1.96, "ωB97M-V": 3.63}], "agreement": {"margin": 0.03, "all methods but RPBE": {"on_each_member's_sign": {"agree": 3, "disagree": 0}, "on_each_pair's_order": {"agree": 3, "disagree": 0}}, "all methods": {"on_each_member's_sign": {"agree": 3, "disagree": 0}, "on_each_pair's_order": {"agree": 3, "disagree": 0}}, "HSE06-D3(BJ) against r²SCAN+rVV10": {"on_each_member's_sign": {"agree": 3, "disagree": 0}, "on_each_pair's_order": {"agree": 3, "disagree": 0}, "mean_difference": -0.32, "mean_absolute_difference_as_percent_of_the_mean_size": 11.7, "mean_absolute_difference_in_changes_between_members_as_percent_of_their_mean_size": 25.6}, "rev-vdW-DF2 against r²SCAN+rVV10": {"on_each_member's_sign": {"agree": 3, "disagree": 0}, "on_each_pair's_order": {"agree": 3, "disagree": 0}, "mean_difference": -0.543, "mean_absolute_difference_as_percent_of_the_mean_size": 14.7, "mean_absolute_difference_in_changes_between_members_as_percent_of_their_mean_size": 12.6}, "ωB97M-V against r²SCAN+rVV10": {"on_each_member's_sign": {"agree": 3, "disagree": 0}, "on_each_pair's_order": {"agree": 3, "disagree": 0}, "mean_difference": 0.17, "mean_absolute_difference_as_percent_of_the_mean_size": 4.6, "mean_absolute_difference_in_changes_between_members_as_percent_of_their_mean_size": 5.3}, "RPBE against r²SCAN+rVV10": {"on_each_member's_sign": {"agree": 3, "disagree": 0}, "on_each_pair's_order": {"agree": 3, "disagree": 0}, "mean_difference": -2.06, "mean_absolute_difference_as_percent_of_the_mean_size": 55.7, "mean_absolute_difference_in_changes_between_members_as_percent_of_their_mean_size": 26.9}}}, {"quantity": "the energy to take up the last ligand from another reagent, in eV", "methods_and_checks": ["A model of a step in thermal atomic layer etching. Materials and reagents are varied systematically, so this pair needn't be a known or workable etch. Each value is the energy of its equation's right side less the left, so a large positive one is a very unfavourable step. What isn't in square brackets is a gas. Each gas is the one written molecule, though some would condense or form dimers, as those of Al and Ga do strongly. Plane-wave PAW DFT, with no zero-point terms. Learned potentials proposed the structures, r²SCAN+rVV10 converged them, and any other method is a single point on those. RPBE has no dispersion term, so can put a state that dispersion binds, as it does a large adsorbed molecule, far too high. This sort missed our check against the temperatures at which chlorosilanes and TiCl₄ begin to etch fluoride powders, which tests only an order. Over 17 cases, the energy of an atom's whole removal from one flat face in r²SCAN+rVV10 put 28 of 38 like pairs (74%) in the measured order, where the mark was 75% and chance gives 50%. Those cases rest on seven slabs, and no other ligand or sort of surface was tested. With two or more ligands on the atom, one search alone can miss a far lower form. "], "members": [{"member": "amorphous HfO₂ with 6.7 F per nm²", "note": "[Hf with 3 Br] + SiBr₄ → [Hf with 4 Br] + SiFBr₃. It starts from a rebuilt surface, 0.21 eV below the prepared one in r²SCAN+rVV10, in which the Hf atom has 5 F and 1 O as neighbours. An O and an F beside that atom have traded sites. With 4 Br, 1 of the surface's own O has changed site. That state's energy includes this, on which the methods can differ much. By a learned potential, the surface with 4 Br on its Hf atom and 4 F fewer is metastable by about 0.5 eV. The whole face can rebuild to a lower form. Its own record lists a doubt.", "r²SCAN+rVV10": -0.04, "HSE06-D3(BJ)": -0.09, "rev-vdW-DF2": 0.08, "RPBE": 0.64, "ωB97M-V": -0.2}, {"member": "fluorinated monoclinic HfO₂(-111), with 18.3 F per nm²", "note": "[Hf with 3 Br] + SiBr₄ → [Hf with 4 Br] + SiFBr₃. It starts from a rebuilt surface, 1.19 eV below the prepared one in r²SCAN+rVV10, in which the Hf atom has already come out onto the surface, 6.3 Å from its site, and has 6 F as neighbours. An O and an F have also traded sites 8 Å from that atom, which gives 0.2 eV of that gain. By a learned potential, the surface with 4 Br on its Hf atom and 4 F fewer is metastable by about 0.3 eV. The whole face can rebuild to a lower form. Its own record lists a doubt.", "r²SCAN+rVV10": 0.01, "HSE06-D3(BJ)": -0.07, "rev-vdW-DF2": 0.04, "ωB97M-V": -0.03}]}, {"quantity": "the energy of the whole removal from this site by that reagent, in eV", "methods_and_checks": ["A model of a step in thermal atomic layer etching. Materials and reagents are varied systematically, so this pair needn't be a known or workable etch. Each value is the energy of its equation's right side less the left, so a large positive one is a very unfavourable step. What isn't in square brackets is a gas. Each gas is the one written molecule, though some would condense or form dimers, as those of Al and Ga do strongly. Plane-wave PAW DFT, with no zero-point terms. Learned potentials proposed the structures, r²SCAN+rVV10 converged them, and any other method is a single point on those. RPBE has no dispersion term, so can put a state that dispersion binds, as it does a large adsorbed molecule, far too high. This sort missed our check against the temperatures at which chlorosilanes and TiCl₄ begin to etch fluoride powders, which tests only an order. Over 17 cases, the energy of an atom's whole removal from one flat face in r²SCAN+rVV10 put 28 of 38 like pairs (74%) in the measured order, where the mark was 75% and chance gives 50%. Those cases rest on seven slabs, and no other ligand or sort of surface was tested. With two or more ligands on the atom, one search alone can miss a far lower form. "], "members": [{"member": "amorphous HfO₂ with 6.7 F per nm²", "note": "[surface] + 4 SiBr₄ → [vacancy] + HfBr₄ + 4 SiFBr₃. It starts from a rebuilt surface, 0.21 eV below the prepared one in r²SCAN+rVV10, in which the Hf atom has 5 F and 1 O as neighbours. An O and an F beside that atom have traded sites. Around the vacancy, 1 of the surface's own O has changed site. That state's energy includes this, on which the methods can differ much. The whole face can rebuild to a lower form. Its own record lists a doubt.", "r²SCAN+rVV10": 3.09, "HSE06-D3(BJ)": 3.06, "rev-vdW-DF2": 2.58, "RPBE": 1.07, "ωB97M-V": 3.29}, {"member": "fluorinated monoclinic HfO₂(-111), with 18.3 F per nm²", "note": "[surface] + 4 SiBr₄ → [vacancy] + HfBr₄ + 4 SiFBr₃. It starts from a rebuilt surface, 1.19 eV below the prepared one in r²SCAN+rVV10, in which the Hf atom has already come out onto the surface, 6.3 Å from its site, and has 6 F as neighbours. An O and an F have also traded sites 8 Å from that atom, which gives 0.2 eV of that gain. The whole face can rebuild to a lower form. Its own record lists a doubt.", "r²SCAN+rVV10": 1.34, "HSE06-D3(BJ)": 1.38, "rev-vdW-DF2": 1.14, "RPBE": 0.13, "ωB97M-V": 1.49}], "agreement": {"margin": 0.03, "all methods but RPBE": {"on_each_member's_sign": {"agree": 2, "disagree": 0}, "on_each_pair's_order": {"agree": 1, "disagree": 0}}, "all methods": {"on_each_member's_sign": {"agree": 2, "disagree": 0}, "on_each_pair's_order": {"agree": 1, "disagree": 0}}, "HSE06-D3(BJ) against r²SCAN+rVV10": {"on_each_member's_sign": {"agree": 2, "disagree": 0}, "on_each_pair's_order": {"agree": 1, "disagree": 0}, "mean_difference": 0.005, "mean_absolute_difference_as_percent_of_the_mean_size": 1.6, "mean_absolute_difference_in_changes_between_members_as_percent_of_their_mean_size": 4.0}, "rev-vdW-DF2 against r²SCAN+rVV10": {"on_each_member's_sign": {"agree": 2, "disagree": 0}, "on_each_pair's_order": {"agree": 1, "disagree": 0}, "mean_difference": -0.355, "mean_absolute_difference_as_percent_of_the_mean_size": 16.0, "mean_absolute_difference_in_changes_between_members_as_percent_of_their_mean_size": 17.7}, "ωB97M-V against r²SCAN+rVV10": {"on_each_member's_sign": {"agree": 2, "disagree": 0}, "on_each_pair's_order": {"agree": 1, "disagree": 0}, "mean_difference": 0.175, "mean_absolute_difference_as_percent_of_the_mean_size": 7.9, "mean_absolute_difference_in_changes_between_members_as_percent_of_their_mean_size": 2.9}, "RPBE against r²SCAN+rVV10": {"on_each_member's_sign": {"agree": 2, "disagree": 0}, "on_each_pair's_order": {"agree": 1, "disagree": 0}, "mean_difference": -1.61, "mean_absolute_difference_as_percent_of_the_mean_size": 72.9, "mean_absolute_difference_in_changes_between_members_as_percent_of_their_mean_size": 46.3}}}]}